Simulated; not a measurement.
{"formula": "CaRu2SiC", "space_group": "Cmcm", "property": "relaxed structure and formation energy", "method": {"name": "r²SCAN", "program": "dft", "known_error": "On alloys and other crystals with few anions or none in our tests, it missed measured formation enthalpies by 0.05 eV per atom and volumes by 1.5% on average. Its competing phases and elements may have used any of our builds. Put on one zero, their energies agreed within 0.13 meV per atom in nine of ten, but about one magnetic run in fifty ended in another state."}, "notes": ["A learned potential took the relaxation's first steps, and DFT finished it. No distortion of lower symmetry was looked for, except any that an order of spins or orbitals brings, so the crystal may be unstable against one.", "The hull is built from a list of measured and predicted phases of these elements, in the same method. Most of those were relaxed by a learned potential and then loosely by DFT, which in a few left the potential's cell as it was.", "In our tests the cohesive energies of 22 transition metals missed by 0.4 eV per atom on average, and a compound carries its elements' errors in proportion.", "The states at the Fermi level are averaged over about 0.1 eV.", "Our list of phases has no other structure of this formula, so none was compared."], "values": {"formation_energy_eV_per_atom": -0.459, "energy_above_hull_meV_per_atom": 4, "cohesive_energy_eV_per_atom": 5.85, "band_gap_eV": 0.0, "states_at_fermi_level_per_eV_per_atom": 0.66, "unenhanced_sommerfeld_coefficient_mJ_per_K2_per_mol_of_atoms": 1.56, "density_g_per_cm3": 6.21, "volume_Å3_per_atom": 15.1, "magnetic_order": "none", "dimensions_of_bonding": 3, "is_polar": false, "nearest_neighbours_Å": {"Ru–C": 1.84, "Ru–Si": 2.47, "Ca–C": 2.67}, "neighbours": {"Ca": "4 C at 2.67 Å, 3 Si (1 at 3.01 and 2 at 3.14 Å) and 10 Ru (4 at 3.19, 4 at 3.31 and 2 at 3.47 Å)", "Ru": "1 C at 1.84 Å, 3 Si (1 at 2.47 and 2 at 2.48 Å), 3 Ru (1 at 2.78 and 2 at 2.81 Å) and 5 Ca (2 at 3.19, 2 at 3.31 and 1 at 3.47 Å)", "Si": "6 Ru (2 at 2.47 and 4 at 2.48 Å) and 3 Ca (1 at 3.01 and 2 at 3.14 Å)", "C": "2 Ru at 1.84 Å (180° apart) and 4 Ca at 2.67 Å [CRu₂Ca₄ octahedron, uneven bonds]"}, "shortest_distances_of_other_pairs_Å": {"Ca–Ca": 3.71, "Si–Si": 3.86}, "lowest_mixture_of_other_formulas": [{"formula": "CaRu2Si2", "space_group": "I4/mmm", "share_of_atoms": 0.5, "formation_energy_eV_per_atom": -0.786, "structure_is_by_analogy": true}, {"formula": "Ca2C3", "space_group": "C2/m", "share_of_atoms": 0.25, "formation_energy_eV_per_atom": -0.28, "structure_is_from": "our own calculations"}, {"formula": "Ru", "share_of_atoms": 0.2}, {"formula": "C", "share_of_atoms": 0.05}], "energy_above_that_mixture_meV_per_atom": 4}, "structure": {"cell": {"a": 3.856, "b": 10.969, "c": 7.14}, "sites": [["Ca", "4c", 0, 0.4545, 0.25], ["Ru", "8f", 0, 0.1642, 0.0553], ["Si", "4c", 0, 0.7291, 0.25], ["C", "4a", 0, 0, 0]], "relaxed_in": "r²SCAN", "before_relaxation": {"source": "a calculated one, made by putting other elements into a structure from the Materials Project or the Crystallography Open Database and relaxing it with the learned potential PET-OMat", "space_group": "Cmcm", "cell": {"a": 3.87, "b": 11.059, "c": 7.153}, "sites": [["Ca", "4c", 0, 0.453, 0.25], ["Ru", "8f", 0, 0.164, 0.0553], ["Si", "4c", 0, 0.7266, 0.25], ["C", "4a", 0, 0, 0]]}}, "notes_on_the_results": {"notes": ["Through its 4 C, Ca shares edges with 4 Ca, and corners with 4 Ca (Ca–C–Ca 180°). That count leaves out Ru and Si.", "The formation energy is relative to fcc Ca, hcp Ru, diamond Si and graphite.", "The relaxed crystal is itself among the listed phases, one from Alexandria.", "No lower state came from starting with parallel or opposed spins."]}, "run_times": {"relaxation_and_ground_state": ["The learned potential PET-MAD, first guess at the structure, which DFT may not use (10 atoms): 15 s on 4 vCPUs (AMD EPYC).", "r²SCAN single point, 12 runs: from 5 s (10 atoms, 300 k-points, light settings) to 38 s (20 atoms, 150 k-points, spin-polarised, light settings) on 4 vCPUs, summing to 3.8 min.", "r²SCAN relaxation (10 atoms, 240 k-points, 6 steps): 21 s on 4 vCPUs (Intel Xeon 6975P-C).", "r²SCAN single point with band energies (10 atoms, 300 k-points, bands at 235 k-points): 18 s on 4 vCPUs (Intel Xeon 6975P-C).", "Together these used 19 vCPU-minutes."]}}